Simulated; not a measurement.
{"material": "amorphous Ni₇₃Si₂₇", "nominal_atomic_percent": {"Ni": 73.0, "Si": 27.0}, "how_its_cells_were_made": "The learned potential PET-MAD-S 1.6 cooled 6 melts of about 100 atoms (starting temperature 1600 to 2000 K) at 19 to 180 K/ps, with its pressure corrected to DFT's, to 45% of their starting temperature, and then to 300 K in a few ps. VASP, in r²SCAN at one k-point, with collinear spin from a ferromagnetic start, then relaxed each glass's atoms and volume at 0 K. So fast a quench leaves more disorder than a real glass has, and the composition may really crystallise or unmix.", "cell": "Number 6 of 6. One cell's values scatter about the glass's.", "atoms_in_the_cell": {"Ni": 73, "Si": 27}, "structure": {"method": "A learned potential's quench, relaxed in r²SCAN by VASP.", "cubic_cell_side_angstrom": 10.268, "positions_angstrom": {"Ni": [[3.95, 7.93, 6.8], [1.27, 1.01, 1.09], [9.07, 3.05, 3.49], [8.87, 6.45, 7.27], [5.37, 1.06, 1.81], [6.98, 0.97, 4.38], [7.4, 9.4, 8.52], [7.65, 0.46, 0.34], [3.43, 9.72, 8.85], [2.69, 5.04, 9.08], [7.43, 3.89, 1.62], [7.79, 2.76, 6.14], [9.7, 4.64, 1.31], [3.49, 7.5, 10.2], [5.78, 7.03, 0.32], [6.63, 5.99, 4.77], [8.69, 7.2, 5.03], [6.63, 7.27, 2.62], [8.45, 9.54, 5.29], [1.76, 7.91, 5.86], [0.43, 5.86, 5.74], [5.52, 0.84, 8.45], [10.24, 3.42, 5.81], [1.31, 9.59, 7.72], [4.83, 6.17, 8.41], [4.37, 3.93, 6.78], [6.29, 2.44, 10.24], [8.93, 4.07, 7.85], [2.8, 3.24, 0.5], [9.62, 8.35, 8.92], [1.86, 5.34, 1.26], [4.76, 7.58, 4.49], [0.55, 4.88, 3.49], [8.8, 8.36, 2.98], [10.08, 7.03, 1.53], [5.42, 1.92, 6.08], [4.62, 10.12, 3.84], [10.07, 0.54, 9.45], [9.36, 2.08, 1.09], [6.76, 5.08, 7.07], [3.06, 9.96, 5.82], [3.18, 1.79, 2.41], [3.18, 9.75, 1.45], [4.19, 3.01, 8.9], [2.77, 8.41, 3.63], [9.17, 0.48, 3.06], [1.03, 6.66, 9.77], [9.11, 5.82, 9.56], [6.89, 9.66, 2.38], [8.05, 1.71, 8.57], [4.53, 4.49, 4.41], [2.58, 6.14, 4.32], [3.2, 2.17, 5.1], [6.54, 7.57, 6.67], [5.47, 9.68, 6.15], [1.25, 1.31, 6.3], [9.41, 0.22, 7.2], [1.99, 1.52, 9.02], [4.95, 3.52, 1.8], [7.86, 8.27, 0.5], [5.45, 9.53, 0.19], [2.66, 5.79, 6.82], [6.8, 3.52, 4.05], [1.36, 9.04, 10.21], [6.6, 4.87, 9.64], [0.83, 9.23, 2.5], [1.06, 2.19, 3.9], [8.52, 5.58, 3.21], [2.77, 4.01, 3.0], [0.52, 9.72, 4.87], [2.01, 3.43, 7.38], [0.61, 3.69, 9.64], [4.04, 6.25, 2.26]], "Si": [[6.7, 8.62, 4.44], [3.48, 1.37, 7.3], [8.46, 3.53, 9.93], [0.48, 7.3, 3.85], [8.52, 4.88, 5.45], [3.93, 1.23, 0.1], [4.81, 8.45, 2.15], [6.0, 5.2, 2.78], [7.22, 0.62, 6.74], [7.43, 1.78, 2.3], [9.57, 9.64, 0.99], [2.07, 4.12, 5.18], [4.85, 5.99, 6.1], [9.94, 8.31, 6.63], [0.98, 3.14, 1.86], [9.43, 1.4, 5.12], [0.6, 5.36, 7.97], [7.28, 6.97, 8.78], [4.35, 5.12, 0.26], [5.3, 8.52, 8.47], [5.01, 2.2, 3.8], [0.01, 2.26, 7.92], [2.28, 7.64, 8.25], [7.84, 6.12, 1.11], [2.3, 0.31, 3.75], [6.31, 3.09, 7.97], [2.07, 7.54, 1.65]]}}, "density": {"method": "The volume that VASP's r²SCAN gave after the learned potential's quench.", "known_error": "Against 31 measured amorphous metals it was 3% high on average, and its root-mean-square error in a change was 9%.", "g_per_cm3": 7.73}}